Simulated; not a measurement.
{"material": "amorphous Sb₄₃Ge₁₄Se₂₆Te₁₇", "family": "selector and phase-change alloys", "design": {"base": "Sb", "second": "Se", "second_percent": 26, "third": "Te", "third_percent": 17, "fourth": "Ge", "fourth_percent": 14}, "nominal_atomic_percent": {"Ge": 14.0, "Sb": 43.0, "Se": 26.0, "Te": 17.0}, "method": "One cell of this glass, which learned potentials quenched from the melt and DFT then relaxed. One cell's values scatter about the glass's. The melts were cooled under a load, which was chosen to bring six trial glasses near their measured densities. So fast a quench leaves more disorder than a real glass has, and the composition may really crystallise or unmix. The cells were relaxed in r²SCAN+rVV10 at one k-point, without spin, first by VASP and then more tightly by our DFT code, which moved this cell's atoms by up to 0.53 Å. The density, the neighbours, the spectrum and HSE06's levels are our DFT code's, of the cells as it left them. The moduli, the formation energy and any dielectric constant are VASP's, of the cells as VASP had left them. A cell counts as relaxed if no force is over 0.15 eV/Å. A learned potential proposes how the ions follow a strain or a field, and directions in which it slides are pinned. That can leave one cell's modulus a fifth too high. The moduli are Voigt's averages, an upper bound. Neighbours are counted within 0.4 Å of the sum of their covalent radii but not across four-membered rings, and their means are over the atoms. The mean bond length averages each kind of bond's median. The formation energy is from the elements' crystals and molecules, whose runs had their own cutoff and k-meshes, with no correction. The electrons' responses are plain r²SCAN's. The spectrum is our DFT code's, of independent electrons on a 2×2×2 mesh, with the empty bands raised by HSE06's shift. Tauc's line is fitted where α is 100,000 to 400,000 per cm. The index is at 1550 nm, from that spectrum alone. The index leaves out the defects' absorption, below the Tauc gap or under 0.25 eV in r²SCAN. A nearly gapless cell's index can be a fifth from the others'. In plain r²SCAN this cell's gap is 0.61 eV at Γ, but 0.40 eV on the spectrum's mesh, so a gap at Γ overstates its band gap.", "check_against_measurements": {"summary": "Against measurements on chalcogenide films and glasses, this method's mean error, and its root-mean-square error in a change, were: density 3% low and 4% (32 cases, and 1 with no value); Young's modulus 14% low and 20% (32 cases); index 7% high and 11% (18 cases); dielectric constant κ 4% high and 24% (8 cases, and 2 with no value); Tauc gap 22% low and 29% (27 cases). Over amorphous materials of all sorts, they were 1% high and 2% for 50 bond lengths, and 1% high and 13% for 53 coordination numbers. Between like materials the Tauc gap did no better than predicting no change. There were too few cases to judge dielectric constant κ. No formation energy or thermal conductivity was compared. The check didn't have our DFT code's relaxation, spectra and levels, so the errors with those are untested.", "properties": {"density": {"bar": "met", "least_change_taken_as_resolved": "10%"}, "Young's modulus": {"bar": "missed, with an error in a change of 20%, against a bar of 13% and 44% for predicting no change", "least_change_taken_as_resolved": "22%"}, "refractive index": {"bar": "missed, with an error in a change of 11%, against a bar of 3.5% and 22% for predicting no change", "least_change_taken_as_resolved": "13%"}, "mean bond length": {"bar": "missed, with an error in a change of 2.7% among films, against a bar of 2% and 22% for predicting no change", "least_change_taken_as_resolved": "4%"}, "mean coordination number": {"bar": "missed, with an error in a change of 13% (15% among films), against a bar of 10% and 69% for predicting no change", "least_change_taken_as_resolved": "17%"}}, "failed": {"Tauc gap, between like materials": "an error in a change of 29%, against a bar of 9% and 24% for predicting no change"}}, "atoms_in_the_cell": {"Ge": 14, "Sb": 44, "Se": 26, "Te": 17}, "density_g_per_cm3": 5.554, "youngs_modulus_gpa": null, "mean_coordination": 2.772, "mean_bond_length_angstrom": 2.728, "formation_energy_ev_per_atom": -0.017, "refractive_index": 4.949, "tauc_gap_ev": 0.51, "bulk_modulus_gpa": null, "shear_modulus_gpa": null, "hse06_gap_between_levels_at_gamma_ev": 0.831, "failures": ["It gave no response to a field. As VASP had left it, its gap in r²SCAN is under 0.25 eV on the spectrum's finer mesh, which is too narrow for a finite field, and its response is left out."], "structure_from_the_learned_potential": {"cubic_cell_side_angstrom": 14.514, "positions_angstrom": {"Ge": [[9.936, 4.006, 5.711], [12.676, 9.784, 8.853], [7.573, 2.871, 13.628], [12.602, 4.857, 3.621], [3.985, 4.846, 9.68], [13.12, 6.055, 0.223], [10.76, 9.044, 10.193], [6.113, 5.969, 0.729], [0.75, 7.133, 8.526], [4.371, 12.643, 6.416], [1.093, 6.43, 4.882], [14.293, 13.071, 1.873], [11.013, 6.021, 11.905], [12.101, 7.271, 3.492]], "Sb": [[3.758, 14.397, 2.353], [5.65, 7.221, 6.777], [12.363, 13.402, 14.158], [3.323, 5.304, 13.937], [11.648, 1.156, 11.151], [8.672, 9.354, 2.305], [13.365, 13.501, 10.43], [2.096, 8.111, 0.969], [4.194, 2.15, 5.824], [14.241, 11.309, 5.366], [9.784, 0.497, 8.522], [7.234, 11.458, 3.661], [3.138, 9.908, 3.283], [12.94, 13.731, 6.33], [5.081, 4.952, 5.018], [9.842, 14.277, 12.944], [7.475, 10.089, 8.346], [10.209, 8.782, 4.738], [11.626, 5.767, 7.867], [9.3, 11.23, 10.285], [9.766, 11.269, 0.414], [8.159, 2.917, 8.785], [10.922, 13.496, 4.26], [5.487, 0.582, 0.075], [7.984, 10.219, 12.814], [11.616, 12.219, 8.43], [2.575, 11.677, 14.189], [8.42, 6.621, 5.62], [2.597, 2.383, 3.388], [5.915, 12.239, 12.672], [2.267, 1.155, 9.4], [7.695, 2.384, 3.12], [7.242, 5.368, 3.192], [4.995, 3.841, 12.006], [1.286, 5.428, 11.903], [0.53, 0.761, 4.632], [9.218, 11.811, 5.888], [5.77, 12.363, 8.771], [4.438, 10.711, 10.687], [1.267, 11.883, 8.488], [8.357, 5.827, 11.541], [7.326, 13.891, 10.667], [3.367, 1.591, 12.822], [0.11, 7.7, 13.23]], "Se": [[8.287, 5.238, 14.244], [12.836, 11.644, 12.394], [13.415, 0.784, 2.624], [14.397, 8.07, 3.538], [12.673, 5.529, 10.214], [0.695, 10.425, 0.951], [2.077, 3.018, 0.04], [1.495, 12.817, 4.029], [3.214, 10.644, 7.329], [5.779, 2.927, 1.239], [11.396, 7.412, 1.251], [2.242, 7.597, 6.588], [6.104, 5.324, 8.748], [10.715, 3.467, 3.404], [0.404, 9.531, 9.745], [6.266, 8.733, 10.245], [2.641, 14.36, 7.047], [4.403, 11.48, 1.64], [11.891, 4.48, 13.466], [1.622, 14.031, 0.333], [14.306, 1.334, 8.967], [7.737, 2.98, 5.83], [8.088, 13.998, 6.809], [14.091, 4.526, 1.796], [2.784, 6.92, 10.27], [9.109, 3.329, 11.259]], "Te": [[5.801, 1.59, 9.63], [3.916, 8.565, 13.353], [14.135, 4.36, 5.699], [5.99, 0.217, 4.182], [2.346, 12.995, 10.853], [6.336, 8.65, 0.56], [12.255, 11.186, 3.286], [2.411, 3.821, 7.853], [9.366, 7.209, 8.79], [12.832, 8.218, 6.815], [11.511, 2.135, 7.007], [11.359, 8.522, 12.642], [3.03, 5.748, 3.253], [8.302, 13.288, 1.708], [13.719, 1.145, 13.073], [9.802, 1.858, 0.285], [5.547, 8.883, 4.297]]}}, "structure_relaxed_by_dft": {"cubic_cell_side_angstrom": 14.687, "positions_angstrom": {"Ge": [[10.36, 4.014, 5.645], [12.906, 9.98, 8.64], [7.474, 2.916, 13.853], [12.808, 5.019, 3.463], [4.003, 4.624, 9.789], [13.339, 6.272, 0.106], [11.06, 9.248, 10.221], [6.058, 6.024, 0.715], [0.698, 7.282, 8.662], [4.445, 12.692, 6.56], [1.139, 6.617, 4.972], [14.609, 13.176, 2.129], [10.995, 6.117, 12.167], [12.318, 7.436, 3.446]], "Sb": [[3.821, 14.54, 2.689], [6.054, 7.698, 6.499], [12.599, 13.543, 14.394], [3.233, 5.135, 14.084], [11.864, 1.211, 11.388], [8.62, 9.474, 2.458], [13.447, 13.704, 10.499], [2.103, 7.885, 0.374], [4.291, 2.146, 6.198], [14.264, 11.029, 5.389], [9.974, 0.524, 8.469], [7.452, 11.924, 3.573], [2.856, 10.245, 3.198], [13.359, 13.577, 6.333], [5.134, 5.257, 5.162], [10.094, 14.435, 13.15], [7.686, 10.37, 8.532], [10.387, 8.895, 4.717], [11.555, 5.641, 8.285], [9.497, 11.388, 10.576], [9.869, 11.096, 0.377], [7.479, 2.907, 8.917], [11.335, 13.776, 4.318], [5.446, 0.468, 0.304], [8.067, 10.2, 12.889], [11.567, 12.753, 8.504], [2.6, 11.817, 14.346], [8.593, 6.697, 5.445], [2.729, 2.348, 3.757], [6.032, 12.257, 12.858], [2.102, 1.17, 9.516], [7.837, 2.579, 3.199], [7.179, 5.483, 3.182], [5.016, 3.605, 12.225], [1.355, 5.26, 11.898], [0.349, 1.267, 5.03], [9.386, 12.119, 5.781], [5.913, 12.562, 8.947], [4.515, 10.843, 10.778], [1.198, 11.959, 8.745], [8.368, 5.93, 11.613], [7.478, 13.933, 11.012], [3.32, 1.415, 13.213], [0.128, 7.631, 12.997]], "Se": [[8.209, 5.282, 14.32], [12.916, 11.852, 12.514], [13.839, 0.81, 2.811], [14.625, 8.188, 3.565], [12.726, 5.588, 10.574], [0.86, 10.395, 0.964], [2.034, 2.962, 0.166], [1.611, 12.385, 4.306], [3.245, 10.836, 7.634], [5.872, 2.884, 1.205], [11.986, 7.967, 1.168], [2.196, 7.743, 6.755], [6.151, 5.187, 8.822], [11.013, 3.522, 3.238], [0.411, 9.613, 9.867], [6.231, 8.885, 10.106], [2.821, 14.678, 7.169], [4.411, 11.563, 1.603], [11.805, 4.714, 13.895], [1.615, 14.079, 0.459], [14.354, 1.304, 8.933], [8.098, 3.075, 5.788], [8.16, 14.124, 6.948], [14.393, 4.817, 1.692], [2.915, 6.77, 10.385], [9.085, 3.543, 10.888]], "Te": [[5.527, 1.276, 10.272], [4.231, 8.493, 13.34], [14.275, 4.548, 5.62], [6.179, 0.333, 4.242], [2.363, 13.235, 10.965], [6.251, 8.662, 0.777], [12.406, 11.254, 3.235], [2.439, 3.819, 7.772], [9.491, 7.427, 9.009], [12.904, 7.847, 7.04], [11.604, 1.712, 6.491], [11.316, 8.639, 12.732], [3.164, 6.147, 3.378], [8.734, 13.422, 1.481], [13.84, 1.215, 13.399], [9.83, 2.013, 0.064], [5.41, 9.99, 4.939]]}}, "structure_as_vasp_had_left_it": {"cubic_cell_side_angstrom": 14.667, "positions_angstrom": {"Ge": [[10.224, 3.924, 5.781], [12.793, 9.982, 8.918], [7.651, 2.948, 13.816], [12.745, 4.883, 3.576], [4.095, 4.83, 9.696], [13.254, 6.1, 0.163], [10.911, 9.254, 10.383], [6.12, 5.997, 0.692], [0.691, 7.354, 8.599], [4.431, 12.707, 6.527], [1.085, 6.534, 4.954], [14.549, 13.169, 2.032], [11.029, 6.161, 12.092], [12.23, 7.294, 3.506]], "Sb": [[3.876, 14.514, 2.425], [5.93, 7.482, 6.664], [12.529, 13.518, 14.33], [3.311, 5.172, 14.04], [11.811, 1.203, 11.296], [8.557, 9.427, 2.436], [13.461, 13.671, 10.535], [1.986, 8.009, 0.489], [4.296, 2.167, 6.089], [14.439, 11.132, 5.279], [9.828, 0.457, 8.621], [7.415, 11.854, 3.635], [3.041, 10.306, 3.386], [13.318, 13.533, 6.395], [5.122, 5.151, 5.097], [10.041, 14.48, 13.128], [7.652, 10.345, 8.554], [10.304, 8.859, 4.714], [11.641, 5.873, 8.106], [9.411, 11.444, 10.617], [9.781, 11.126, 0.38], [7.996, 2.89, 8.888], [11.275, 13.697, 4.374], [5.6, 0.508, 0.106], [7.964, 10.23, 12.889], [11.687, 12.461, 8.526], [2.587, 11.794, 14.332], [8.553, 6.642, 5.525], [2.751, 2.344, 3.583], [5.893, 12.275, 12.816], [2.188, 1.237, 9.515], [7.804, 2.5, 3.207], [7.225, 5.447, 3.18], [5.066, 3.763, 12.086], [1.372, 5.276, 11.908], [0.599, 0.896, 4.824], [9.359, 12.018, 5.856], [5.841, 12.522, 8.931], [4.426, 10.787, 10.743], [1.192, 12.097, 8.702], [8.393, 5.903, 11.615], [7.354, 13.959, 10.965], [3.456, 1.467, 12.998], [0.05, 7.567, 13.082]], "Se": [[8.335, 5.358, 14.326], [12.837, 11.801, 12.461], [13.718, 0.742, 2.747], [14.532, 8.066, 3.522], [12.756, 5.786, 10.429], [0.786, 10.416, 0.937], [2.1, 2.931, 14.651], [1.635, 12.767, 4.202], [3.145, 10.861, 7.536], [5.937, 2.891, 1.17], [11.704, 7.619, 1.233], [2.2, 7.736, 6.662], [6.186, 5.301, 8.699], [10.949, 3.371, 3.414], [0.411, 9.716, 9.839], [6.178, 8.852, 10.112], [2.82, 0.014, 7.153], [4.437, 11.646, 1.693], [11.866, 4.581, 13.652], [1.633, 14.086, 0.364], [14.405, 1.347, 8.993], [7.91, 3.047, 5.826], [8.099, 14.062, 6.958], [14.259, 4.588, 1.736], [2.812, 6.884, 10.356], [9.283, 3.502, 11.11]], "Te": [[5.752, 1.46, 9.915], [4.103, 8.527, 13.362], [14.226, 4.507, 5.739], [6.11, 0.236, 4.217], [2.418, 13.247, 10.961], [6.169, 8.658, 0.79], [12.431, 11.244, 3.271], [2.479, 3.852, 7.806], [9.467, 7.456, 8.996], [12.905, 8.239, 6.958], [11.521, 1.694, 6.752], [11.259, 8.651, 12.869], [3.079, 5.961, 3.323], [8.653, 13.432, 1.56], [13.88, 1.115, 13.249], [9.905, 1.935, 0.272], [5.407, 9.885, 4.997]]}}, "notes_on_the_results": {"why_null": "Values of youngs_modulus_gpa, bulk_modulus_gpa and shear_modulus_gpa that aren't known to be sound are left out."}, "run_times": ["melt and quench on a learned NEP in LAMMPS, and an anneal on PET-MAD-S 1.6, 6 runs (99 to 101 atoms): 744 to 1,174 s each on 4 vCPUs (AMD EPYC, Intel Xeon).", "r²SCAN+rVV10 relaxation in our DFT code, 6 runs (99 to 101 atoms): 111 to 390 s each on 8 vCPUs (Intel Xeon).", "r²SCAN optical spectrum and HSE06 levels in our DFT code, 6 runs (99 to 101 atoms): 117 to 553 s each on 16 vCPUs (AMD EPYC, Intel Xeon)."]}